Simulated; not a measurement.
{"formula": "CaAgZnIn", "space_group": "F-43m", "property": "plasma frequency and Fermi velocity", "method": {"name": "r²SCAN", "program": "The DFT code and BoltzTraP2 26.3.1", "known_error": "In our tests on 28 metals, its plasma frequencies missed the measured ones by 13% in the median and were mostly too high, most of all in the magnets Fe and FeSn, at 1.7 and 2.6 times the measured."}, "notes": ["BoltzTraP2 interpolated the bands from 220 irreducible k-points. The sums over the Fermi surface are at 300 K, without spin–orbit coupling. The plasma frequency is Drude's, unscreened. All electrons are taken to have one mean free path λ, which isn't calculated. Correlations that make electrons heavier are left out."], "structure": {"cell": {"a": 6.936}, "sites": [["Ca", "4a", 0, 0, 0], ["Ag", "4c", 0.25, 0.25, 0.25], ["Zn", "4d", 0.75, 0.75, 0.75], ["In", "4b", 0.5, 0.5, 0.5]], "relaxed_in": "r²SCAN", "starting_structure": "a calculated one from the Alexandria database"}, "values": {"plasma_frequency_eV": 5.93, "rms_fermi_velocity_1e5_m_per_s": 9.94, "resistivity_times_mean_free_path_1e-16_ohm_m2": 14.4}, "ground_state": {"method": "r²SCAN", "program": "dft", "energy_above_hull_meV_per_atom": 85, "magnetic_order": "none"}, "notes_on_the_results": {"notes": ["On their own k-mesh, these sums have 0.28 states per eV and atom at the Fermi level."]}, "run_times": {"this_property": ["r²SCAN single point with band energies, 5 runs (4 atoms, 8×8×8 k-mesh): from 7 s (bands at 45 k-points) to 17 s (bands at 320 k-points) on 4 vCPUs (AMD EPYC), summing to 61 s.", "BoltzTraP2, band interpolation and Boltzmann transport, 3 runs (4 atoms, 4 bands): from 8 s (45 irreducible k-points) to 10 s (220 irreducible k-points) on 4 vCPUs (AMD EPYC), summing to 27 s.", "Together these used 5.9 vCPU-minutes."]}}